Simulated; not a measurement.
{"material": "amorphous SiO₂/largely crystalline HfO₂ with an oxide layer of 50% Li and 50% Nb", "family": "dipole layers between amorphous silica and largely crystalline hafnia", "design": {"dopant": "Li", "codopant": "Nb", "share": 50}, "added_cations_1e14_per_cm2": {"Li": 3.63, "Nb": 3.63}, "method": "Learned potentials made this structure. NEP89 quenched the two films, and PET-MAD relaxed them, and then, with every mass set to 25 u, melted the middle of the stack at 5000 K, held it at 3200 K for 4.5 ps, cooled it to 1400 K in 9 ps and then to 100 K, and relaxed it. r²SCAN at 500 eV (PAW, Γ point, dipole correction) then relaxed it for up to 12 steps, towards 0.12 eV/Å. Atoms tagged 0 stayed where the potentials put them, and those tagged 2 moved as one body. The undoped stacks' and crystalline oxides' values were calculated beforehand in the DFT code, with the same PAW files. A threshold shift is the vacuum step of a blank, which is the same stack with a layer of HfO₂, less this stack's.", "check_against_measurements": "This method missed its check: for six elements, differences between mean shifts were 0.32 V off, where 0.25 was allowed and predicting no change gives 0.44. That supports a large change's direction, and not its size. The other quantities are unchecked. No measured shift was compared for Li. No measured shift was compared for Nb.", "limits": "There is no silicon channel, gate metal or fixed charge, and the layer was put at the interface by hand. The potentials have no explicit long-range electrostatics. PET-MAD's energies favour large dipoles more than r²SCAN's do, so it probably exaggerates differences between layers. The slab's free faces can set its gap. The melt's height is fixed by an assumed volume for each oxide, which the added thickness mostly repeats.", "note": "This is one small glass. Its step scatters from glass to glass by 0.6 to 1.2 V, depending on the layer, so only the mean of many is a prediction. A state's shares are as the DFT code divides it among the atoms, and another division would give other shares.", "zero_of_the_shifts": "The blank only adds HfO₂ to HfO₂, which should shift nothing, yet its vacuum step lies 0.26 ± 0.05 V from that of the stack with no layer, for an unknown cause. So the zero of these shifts is unsure by about that much, and those from the blank were mostly more negative than the measured ones.", "threshold_shift_of_all_cells_V": {"mean": -0.575, "standard_error": 0.079, "cells": 125, "mean_from_the_stack_with_no_layer": -0.315}, "r2SCAN": {"vacuum_step_hafnia_less_silica_eV": -1.471, "slab_gap_eV": 3.101, "highest_filled_state_shares": {"O": 0.93, "Si": 0.01, "Hf": 0.02, "Li": 0.02, "Nb": 0.01}, "lowest_empty_state_shares": {"O": 0.31, "Si": 0.0, "Hf": 0.05, "Li": 0.0, "Nb": 0.63}, "threshold_shift_V": 0.056, "largest_force_left_eV_per_angstrom": 0.102, "dopants": {"Li": {"effective_coordination_number": 3.38, "oxygen_bond_angstrom": 2.0, "share_of_its_oxygens_on_Si": 0.23, "share_of_its_oxygens_on_Hf": 0.77}, "Nb": {"effective_coordination_number": 5.07, "oxygen_bond_angstrom": 1.941, "share_of_its_oxygens_on_Si": 0.29, "share_of_its_oxygens_on_Hf": 0.62}}, "Si_O_Si_bridges": 43, "oxygens_on_one_Si": 10, "O_O_bonds": 0}, "structure_from_the_learned_potentials": {"cell_angstrom": [10.5, 10.5, 28.0], "elements": "O O O O O Si Si O Si Si Si O Si Si O O O Si O Si Si O O Si Si Si O O O O O Si O O O O O O O O Si O O O Si O O O O O O O O Si O O O Si Si O Si Si Si O Si O Si O O O O O Hf O O O Hf O Hf O O O O O O O Hf O O O Hf Hf O O O O Hf O O O O O O Hf Hf O Hf O Hf O O Hf O O Hf Hf O O Hf O Hf O Hf O Hf O Hf O O Hf O Hf O O Hf O O O O O O O Hf Hf Li O O Nb O O O O Li O O O Li O Nb Nb O O Li Nb", "tags": "10101100000011110010110100110001001100111010000101011100101101001011011021122222121211221221222121211111111222211122211221121112221212122121121111111111111111111111", "positions_angstrom": [[10.336, 7.32, 10.639], [6.463, 9.793, 5.055], [9.545, 4.573, 14.29], [7.145, 3.904, 5.435], [1.735, 4.168, 16.962], [9.342, 0.757, 8.826], [5.062, 9.721, 5.893], [4.737, 3.018, 5.979], [2.286, 0.317, 5.972], [1.471, 7.931, 7.241], [6.609, 5.971, 8.328], [3.157, 4.156, 7.709], [0.309, 5.771, 10.835], [0.518, 5.105, 14.027], [1.341, 8.236, 8.828], [0.627, 5.5, 12.423], [5.326, 6.929, 7.953], [5.747, 4.28, 6.17], [1.345, 9.398, 11.293], [3.699, 2.698, 7.168], [0.47, 8.757, 10.098], [4.757, 3.922, 10.158], [3.79, 0.089, 5.336], [2.752, 4.113, 15.644], [8.681, 3.822, 6.003], [6.807, 9.943, 8.322], [9.904, 9.918, 9.594], [4.912, 9.732, 11.982], [4.597, 8.189, 5.783], [6.177, 4.528, 7.721], [0.676, 4.201, 8.347], [4.022, 2.531, 9.835], [8.748, 3.639, 7.623], [8.982, 10.395, 5.115], [1.774, 4.062, 14.306], [6.837, 5.578, 9.886], [1.889, 9.407, 6.684], [8.011, 6.479, 7.607], [9.734, 2.172, 9.55], [7.707, 0.741, 8.745], [2.112, 4.298, 9.007], [4.516, 2.015, 8.387], [6.858, 2.582, 18.534], [9.978, 0.842, 7.332], [9.97, 1.032, 5.716], [5.452, 10.163, 7.432], [8.366, 7.775, 5.292], [2.45, 2.958, 9.862], [2.732, 6.909, 6.989], [1.619, 7.81, 13.422], [0.962, 0.732, 5.108], [2.927, 0.69, 13.021], [4.233, 1.32, 10.808], [4.344, 0.727, 12.291], [9.45, 2.54, 5.356], [2.49, 1.681, 6.846], [6.792, 8.127, 12.334], [7.912, 9.303, 5.634], [6.433, 9.465, 11.424], [6.505, 9.207, 9.781], [9.066, 6.73, 6.347], [6.072, 4.509, 10.885], [4.341, 6.862, 6.644], [4.889, 5.607, 5.739], [6.948, 1.874, 12.389], [9.337, 5.275, 5.665], [9.757, 3.683, 8.931], [7.256, 0.378, 11.712], [0.046, 7.358, 6.677], [1.818, 5.529, 10.098], [9.682, 4.741, 10.213], [7.828, 9.237, 7.267], [9.59, 9.468, 21.405], [1.284, 0.694, 17.154], [6.793, 5.978, 18.82], [0.203, 0.719, 21.126], [6.922, 7.718, 22.496], [5.771, 2.468, 22.936], [4.331, 2.466, 21.416], [2.962, 9.46, 22.878], [6.747, 9.521, 19.267], [0.518, 5.969, 22.942], [4.69, 4.248, 17.615], [5.771, 5.972, 22.936], [3.538, 5.574, 15.708], [9.717, 4.311, 17.533], [6.923, 4.219, 22.502], [2.961, 5.963, 22.89], [4.129, 9.392, 19.286], [0.204, 4.217, 21.129], [9.588, 2.469, 21.408], [2.798, 7.675, 18.785], [2.925, 0.717, 20.931], [5.451, 4.216, 21.12], [2.962, 2.459, 22.894], [8.022, 2.224, 13.524], [9.589, 5.969, 21.404], [4.072, 2.376, 19.209], [0.519, 2.466, 22.945], [1.584, 5.955, 18.846], [6.042, 6.856, 15.254], [0.163, 0.038, 13.847], [9.326, 2.471, 15.778], [5.222, 2.306, 17.138], [0.225, 6.047, 17.391], [9.303, 2.386, 19.201], [2.595, 7.472, 15.16], [5.452, 7.715, 21.11], [4.334, 5.965, 21.415], [2.928, 7.704, 20.93], [8.21, 2.472, 22.874], [8.044, 7.692, 18.828], [5.454, 5.474, 12.014], [4.049, 6.054, 19.248], [1.671, 7.714, 22.515], [1.669, 4.214, 22.521], [8.179, 4.218, 20.917], [1.571, 2.546, 18.913], [5.552, 6.076, 17.093], [8.178, 0.723, 20.916], [6.919, 0.719, 22.499], [9.326, 6.054, 19.248], [10.461, 2.35, 17.458], [8.21, 9.469, 22.866], [2.946, 4.214, 18.799], [4.065, 0.496, 17.308], [7.884, 0.784, 18.83], [2.926, 4.206, 20.937], [0.52, 9.466, 22.943], [4.336, 9.465, 21.408], [6.95, 4.977, 13.932], [1.671, 0.714, 22.517], [6.506, 2.546, 15.651], [0.207, 7.719, 21.121], [8.014, 4.331, 18.675], [5.771, 9.468, 22.929], [8.211, 5.972, 22.868], [1.592, 9.463, 19.078], [8.181, 7.716, 20.914], [9.346, 9.412, 19.291], [6.635, 8.002, 17.344], [5.449, 0.718, 21.114], [0.157, 9.462, 17.688], [2.642, 0.815, 18.811], [7.886, 1.116, 15.849], [4.098, 7.175, 13.564], [9.26, 0.511, 17.376], [1.625, 9.737, 13.253], [2.609, 9.467, 15.0], [5.451, 1.648, 13.043], [0.79, 6.212, 15.248], [1.541, 7.844, 17.058], [9.786, 1.717, 14.028], [9.493, 7.735, 17.317], [4.167, 7.862, 17.187], [6.901, 3.177, 11.359], [2.856, 0.724, 15.734], [6.528, 0.405, 17.189], [5.45, 9.431, 17.838], [5.896, 6.72, 13.424], [7.297, 4.805, 16.658], [3.575, 2.722, 15.81], [2.778, 6.858, 12.192], [7.86, 3.789, 14.994]]}, "structure_after_r2SCAN": {"cell_angstrom": [10.5, 10.5, 28.0], "elements": "O O O O O Si Si O Si Si Si O Si Si O O O Si O Si Si O O Si Si Si O O O O O Si O O O O O O O O Si O O O Si O O O O O O O O Si O O O Si Si O Si Si Si O Si O Si O O O O O Hf O O O Hf O Hf O O O O O O O Hf O O O Hf Hf O O O O Hf O O O O O O Hf Hf O Hf O Hf O O Hf O O Hf Hf O O Hf O Hf O Hf O Hf O Hf O O Hf O Hf O O Hf O O O O O O O Hf Hf Li O O Nb O O O O Li O O O Li O Nb Nb O O Li Nb", "tags": "10101100000011110010110100110001001100111010000101011100101101001011011021122222121211221221222121211111111222211122211221121112221212122121121111111111111111111111", "positions_angstrom": [[10.373, 7.402, 10.624], [6.463, 9.793, 5.055], [9.899, 4.597, 14.124], [7.145, 3.904, 5.435], [2.061, 4.15, 16.661], [9.318, 0.788, 8.815], [5.062, 9.721, 5.893], [4.737, 3.018, 5.979], [2.286, 0.317, 5.972], [1.471, 7.931, 7.241], [6.609, 5.971, 8.328], [3.157, 4.156, 7.709], [0.388, 5.861, 10.729], [0.846, 5.15, 13.829], [1.351, 8.274, 8.813], [0.861, 5.573, 12.256], [5.326, 6.929, 7.953], [5.747, 4.28, 6.17], [1.389, 9.552, 11.185], [3.699, 2.698, 7.168], [0.484, 8.836, 10.059], [4.771, 3.96, 10.107], [3.79, 0.089, 5.336], [3.102, 4.152, 15.365], [8.681, 3.822, 6.003], [6.807, 9.943, 8.322], [9.867, 9.943, 9.57], [5.066, 9.782, 11.983], [4.597, 8.189, 5.783], [6.177, 4.528, 7.721], [0.676, 4.201, 8.347], [4.037, 2.562, 9.828], [8.748, 3.639, 7.623], [8.982, 10.395, 5.115], [2.142, 4.142, 14.02], [6.847, 5.607, 9.886], [1.889, 9.407, 6.684], [8.011, 6.479, 7.607], [9.718, 2.2, 9.552], [7.685, 0.768, 8.712], [2.122, 4.311, 8.981], [4.516, 2.015, 8.387], [7.234, 2.616, 18.224], [9.978, 0.842, 7.332], [9.97, 1.032, 5.716], [5.452, 10.163, 7.432], [8.366, 7.775, 5.292], [2.463, 2.995, 9.878], [2.732, 6.909, 6.989], [1.943, 7.85, 13.166], [0.962, 0.732, 5.108], [3.094, 0.768, 13.021], [4.323, 1.367, 10.8], [4.508, 0.785, 12.275], [9.45, 2.54, 5.356], [2.49, 1.681, 6.846], [7.015, 8.163, 12.215], [7.912, 9.303, 5.634], [6.559, 9.492, 11.372], [6.525, 9.191, 9.749], [9.066, 6.73, 6.347], [6.094, 4.497, 10.846], [4.341, 6.862, 6.644], [4.889, 5.607, 5.739], [7.124, 1.896, 12.245], [9.337, 5.275, 5.665], [9.756, 3.71, 8.931], [7.408, 0.392, 11.593], [0.046, 7.358, 6.677], [1.872, 5.626, 9.95], [9.722, 4.82, 10.18], [7.828, 9.237, 7.267], [9.978, 9.521, 21.073], [1.652, 0.77, 16.843], [7.186, 6.014, 18.557], [0.59, 0.771, 20.793], [7.309, 7.771, 22.164], [6.158, 2.521, 22.603], [4.718, 2.519, 21.084], [3.35, 9.513, 22.546], [7.116, 9.582, 18.96], [0.905, 6.022, 22.609], [5.052, 4.251, 17.356], [6.158, 6.024, 22.603], [3.869, 5.608, 15.513], [10.068, 4.355, 17.22], [7.31, 4.272, 22.169], [3.348, 6.016, 22.557], [4.499, 9.446, 18.967], [0.591, 4.269, 20.796], [9.975, 2.521, 21.076], [3.159, 7.733, 18.468], [3.312, 0.77, 20.598], [5.838, 4.269, 20.787], [3.349, 2.512, 22.562], [8.302, 2.273, 13.26], [9.976, 6.021, 21.072], [4.443, 2.394, 18.893], [0.906, 2.518, 22.613], [1.984, 5.966, 18.555], [6.348, 6.833, 15.057], [0.314, -0.05, 13.811], [9.652, 2.5, 15.482], [5.578, 2.332, 16.836], [0.573, 6.095, 17.14], [9.683, 2.424, 18.878], [2.941, 7.512, 14.912], [5.839, 7.767, 20.778], [4.721, 6.017, 21.083], [3.315, 7.757, 20.597], [8.597, 2.525, 22.541], [8.415, 7.75, 18.501], [5.463, 5.375, 12.036], [4.468, 6.139, 18.87], [2.058, 7.766, 22.182], [2.056, 4.266, 22.189], [8.566, 4.271, 20.584], [1.94, 2.596, 18.627], [5.848, 6.107, 16.914], [8.565, 0.775, 20.584], [7.306, 0.772, 22.166], [9.722, 6.115, 18.922], [10.831, 2.407, 17.13], [8.597, 9.522, 22.534], [3.289, 4.237, 18.48], [4.427, 0.527, 16.978], [8.269, 0.822, 18.5], [3.313, 4.259, 20.605], [0.907, 9.519, 22.61], [4.722, 9.518, 21.075], [7.365, 5.047, 13.608], [2.058, 0.767, 22.184], [6.86, 2.584, 15.372], [0.594, 7.772, 20.788], [8.378, 4.36, 18.365], [6.158, 9.521, 22.596], [8.598, 6.025, 22.536], [1.958, 9.528, 18.753], [8.568, 7.769, 20.581], [9.726, 9.47, 18.958], [6.979, 8.032, 17.07], [5.836, 0.771, 20.782], [0.53, 9.516, 17.348], [3.007, 0.861, 18.484], [8.249, 1.119, 15.519], [4.401, 7.249, 13.41], [9.625, 0.547, 17.042], [1.797, 9.767, 13.119], [2.812, 9.486, 14.844], [5.664, 1.676, 12.984], [1.134, 6.26, 15.019], [1.874, 7.856, 16.824], [10.053, 1.71, 13.748], [9.841, 7.791, 16.998], [4.506, 7.948, 16.858], [6.97, 3.162, 11.197], [3.19, 0.812, 15.386], [6.903, 0.438, 16.867], [5.812, 9.484, 17.525], [6.187, 6.703, 13.258], [7.628, 4.838, 16.385], [3.948, 2.776, 15.51], [3.109, 6.751, 12.012], [8.195, 3.849, 14.747]]}, "run_times": ["melt and quench of 2 cells with the learned potential PET-MAD, 64 runs (164 atoms): 2,127 to 5,883 s each on 4 vCPUs (AMD EPYC, Intel Xeon).", "r²SCAN relaxation, 125 runs (164 atoms): 100 to 627 s each on 16 vCPUs (AMD EPYC, Intel Xeon).", "HSE06 single point, 4 runs (164 atoms): 667 to 823 s each on 16 vCPUs (AMD EPYC, Intel Xeon)."]}